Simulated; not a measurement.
{"step": "CHC(C)NCCHN* → CHC(C)N* + CCHN*", "face": "CoSi₂(110)", "about": "Part of a network of reactions for the thermal atomic layer deposition of CoSi2 on itself. The slab was cut from the crystal at rev-vdW-DF2's lattice (a = 5.349 Å), and is 7.6 Å thick, with its lowest 60% of atoms held and Co and Si outermost. In rev-vdW-DF2 its surface energy is 16% above that of the lowest face that was tried, (111), at chemical potentials midway between those of the film's equilibria with its two neighbouring solids. In rev-vdW-DF2's tests of this slab with Cl, CO and an adatom, a finer k-mesh than the energies' moved an energy of adsorption by up to 0.03 eV (1.8%), a wider cell (where the site was the same) by 0.02 eV (1.3%), and more held layers by 0.03 eV (1.8%), where the percentages are of those energies' mean size.", "method": "Plane-wave PAW DFT in our DFT code. rev-vdW-DF2 made the structures and vibrations, from starts that learned potentials proposed, and r²SCAN+rVV10, optB88-vdW and RPBE are single points on those structures. optB88-vdW is close kin to rev-vdW-DF2, so their agreement shows little, and RPBE has no dispersion, so it binds large fragments too weakly. A star marks what is adsorbed. Each fragment is alone in its cell on a clean face, where a film that grows is crowded and rough. Energies are electronic, with no zero-point energy unless they say so. The slab is Co30Si60, with its lowest 54 atoms held, in a cell of 1.21 nm² by 22.5 Å, with a dipole correction. Its k-mesh is 2×2 shifted for structures and 3×3 shifted for energies, which are extrapolated from a Gaussian smearing of 0.2 eV. Each energy had a search for lower electronic states. rev-vdW-DF2's also tested for a magnet, and the other methods have spin only where it found one. Wavenumbers are with the slab held still, so by the reduced mass the stretch of a bond to one of its atoms is too low, by up to about half where that atom is much the lighter. Reactants and products are each at their lowest found, and apart, from runs that aren't among those timed here. Atoms count as bonded within 1.22 times the sum of their covalent radii plus 0.1 Å, and hollows of different stacking aren't told apart.", "search": "The learned potential PET-MAD began 18 scans and 40 guesses with the bonds half made, and refined the lowest, which it also tried at 24 other places. Another learned potential climbed from 32 copies of the lowest tops. DFT tried 1 of the lowest paths, and a lower one may exist. Moves between sites and conformers are taken to be faster than the step. One calculator jumped between all these structures, which is the likely cause of any warning on its trajectory's energy.", "known_errors": ["Against 15 barriers of small molecules on Ru, Rh, Ir and NiAl, derived from measurements (three are those of functionals that match molecular beams, one of them RPBE), the mean absolute error was 0.41 eV (46% of the mean size) in rev-vdW-DF2, 0.50 (55%) in r²SCAN+rVV10, 0.35 (39%) in optB88-vdW and 0.16 (18%) in RPBE. On average rev-vdW-DF2 put the 7 from the gas 0.56 eV (77%) too low, the 5 splittings on the surface 0.29 eV (31%) too low and the 3 recombinations 0.28 eV (22%) too high. In rev-vdW-DF2, 29 differences between them of over 0.2 eV (0.87 on average) were 58% off, and 86% had the right sign. So rev-vdW-DF2 missed our pass mark (0.2 eV and 25%, with differences under 50% off and 85% right in sign). RPBE met it. Trends between faces are barely tested. No measured case had a halogen, a precursor or a large ligand, or was on Mo or a silicide.", "A random 162 steps were searched again on PET-MAD alone, about three times as hard and from another seed. In rev-vdW-DF2 its top was over 0.1 eV lower (about 14% of a typical barrier) in 24, and that much higher in 11. Only 10 of the lower ones were converged saddles that lead to the products, and those were at most 0.5 eV lower.", "As a test of the program alone, VASP made r²SCAN+rVV10 single points on the same structures for 1099 steps of smaller fragments without spin. Its barriers differed from our DFT code's by a mean 0.004 eV (0.6% of their mean size), and by at most 0.03."], "outcome": "The top is a saddle that was converged on DFT's forces, with a negative curvature along its mode. DFT relaxations from its two sides gave the structures before and after it. Those could stop at 0.05 eV/Å, so either may be a shelf and no true minimum.", "top_above_the_reactants_eV": {"rev-vdW-DF2": 0.82, "r²SCAN+rVV10": 0.89, "optB88-vdW": 0.82, "RPBE": 0.79, "range": "0.10 eV, 12% of their mean size (0.07 eV without RPBE)"}, "reaction_energy_eV": {"rev-vdW-DF2": -1.05, "r²SCAN+rVV10": -1.14, "optB88-vdW": -1.17, "RPBE": -1.08, "range": "0.12 eV, 11% of their mean size (0.12 eV without RPBE)", "signs": "agree"}, "rates": {"about": "By transition-state theory, at kT/h over the highest in free energy of the top and the two sides, with no tunnelling, diffusion or count of equivalent paths. Where two fragments meet, a constant is per site, and is to be multiplied by both coverages. The adsorbate's atoms vibrate harmonically on a rigid slab, with imaginary modes and those under 50 cm⁻¹ raised to that, which understates the entropy of what is loosely bound.", "°C": [200, 300, 400], "forward": {"rev-vdW-DF2_zero_point_change_to_the_top_eV": -0.09, "rev-vdW-DF2_prefactor_over_the_top_at_300_°C_per_s": "8.3e+12", "log10_rate_constant_per_s": {"rev-vdW-DF2": [5.1, 6.5, 7.5], "r²SCAN+rVV10": [4.3, 5.8, 6.9], "optB88-vdW": [5.0, 6.5, 7.5], "RPBE": [5.4, 6.8, 7.8], "range": [1.1, 1.0, 0.9], "range_without_RPBE": [0.8, 0.7, 0.6]}}, "backward": {"rev-vdW-DF2_zero_point_change_to_the_top_eV": -0.07, "rev-vdW-DF2_prefactor_over_the_top_at_300_°C_per_s": "1.0e+13", "log10_rate_constant_per_s": {"rev-vdW-DF2": [-6.3, -2.8, -0.4], "r²SCAN+rVV10": [-8.0, -4.3, -1.7], "optB88-vdW": [-7.5, -3.9, -1.3], "RPBE": [-6.2, -2.8, -0.4], "range": [1.8, 1.5, 1.3], "range_without_RPBE": [1.7, 1.5, 1.3]}}}, "in_rev-vdW-DF2": {"apart": {"CHC(C)NCCHN*": "C to 1 Co and 1 Si (×2); N to 1 Si; C to 1 Si; N to 1 Co and 1 Si", "CCHN*": "C to 1 Co and 1 Si; N to 2 Si", "CHC(C)N*": "C to 2 Si; C to 1 Co and 1 Si; N to 1 Co and 1 Si"}, "along_the_path": {"before": {"eV_against_the_top_on_the_structures_mesh": -0.72, "parting_N5–C6_Å": 1.43, "bonded": "C to 1 Co and 1 Si (×2); N to 1 Si; C to 1 Si; N to 2 Si"}, "top": {"eV_against_the_top_on_the_structures_mesh": 0.0, "parting_N5–C6_Å": 1.81, "bonded": "C to 1 Co and 1 Si (×3); N to 2 Si (×2)"}, "after": {"eV_against_the_top_on_the_structures_mesh": -1.11, "parting_N5–C6_Å": 2.74, "bonded": "C to 1 Co and 1 Si (×2); N to 2 Si (×2); C to 1 Co and 2 Si"}}, "at_the_top": {"bonds_to_the_slab_Å": {"C1–Si(s)": [1.85], "C1–Co(s)": [1.89], "C3–Si(s)": [1.91], "C3–Co(s)": [2.03], "N5–Si(s)": [1.85, 1.87], "C6–Co(s)": [1.97], "C6–Si(s)": [2.09], "N9–Si(s)": [1.81, 1.85]}, "own_bonds_Å": {"C1–C2": 1.37, "C2–C3": 1.49, "C3–H4": 1.1, "C2–N5": 1.47, "N5–C6": 1.81, "C6–C7": 1.38, "C7–H8": 1.1, "C7–N9": 1.38}, "bader_charge_e": -4.57, "bader_charges_e": {"C1": -0.94, "C2": 0.25, "C3": -0.82, "H4": 0.06, "N5": -1.49, "C6": -0.37, "C7": 0.4, "H8": 0.06, "N9": -1.71}, "work_function_eV": {"clean": 5.09, "with_it": 5.0}, "d_band_centre_of_the_bonded_atoms_when_clean_eV": -1.17, "largest_move_of_a_slab_atom_Å": 0.22, "wavenumbers_cm-1": "381i 237 287 327 341 398 407 418 475 488 496 519 579 625 635 685 702 786 832 1007 1070 1137 1215 1360 1408 2975 3004", "structure_Å": "C1 0.00 0.00 1.03; C2 -0.87 -1.00 1.34; C3 -2.35 -0.81 1.36; H4 -2.88 -0.93 2.32; N5 -0.39 -2.37 1.07; C6 0.98 -3.54 1.28; C7 0.31 -4.71 1.57; H8 -0.63 -4.72 2.14; N9 0.78 -5.93 1.11; Co(s) 1.59 0.04 0.01; Si(s) -0.40 1.54 0.09; Co(s) -3.51 -1.85 0.07; Si(s) -2.97 0.51 0.13; Si(s) -1.66 -3.14 -0.07; Si(s) 0.92 -2.06 -0.20; Co(s) 2.59 -3.46 0.15; Si(s) -0.48 -6.67 -0.02; Si(s) 2.19 -5.73 -0.01"}}, "run_times": ["a search for a fragment's poses with the learned potential PET-MAD (99 atoms): 874 s on 16 vCPUs (Intel Xeon).", "a search for a step's saddles with the learned potential PET-MAD (99 atoms): 1,136 s on 16 vCPUs (Intel Xeon).", "rev-vdW-DF2 search for a saddle and its ends in our DFT code, with the learned potential PET-MAD choosing the steps (99 atoms): 364 s on 16 vCPUs (AMD EPYC).", "rev-vdW-DF2 relaxation of a slab in our DFT code (90 atoms): 25 s on 16 vCPUs (AMD EPYC).", "rev-vdW-DF2 single point on a slab in our DFT code, with a search for lower electronic states, 3 runs (90 to 99 atoms): 28 to 286 s each on 16 vCPUs (AMD EPYC).", "r²SCAN+rVV10 single point on a slab in our DFT code, with a search for lower electronic states, 2 runs (90 to 99 atoms): 234 to 273 s each on 16 vCPUs (AMD EPYC, Intel Xeon).", "optB88-vdW single point on a slab in our DFT code, with a search for lower electronic states, 2 runs (90 to 99 atoms): 46 to 109 s each on 16 vCPUs (Intel Xeon).", "RPBE single point on a slab in our DFT code, with a search for lower electronic states, 2 runs (90 to 99 atoms): 50 to 134 s each on 16 vCPUs (AMD EPYC, Intel Xeon).", "searches for saddles and their ends with a learned potential, and not DFT (99 atoms): 27 s on one shared H100.", "rev-vdW-DF2 force constants of an adsorbate by finite differences in our DFT code, 2 runs (99 atoms): 406 to 448 s each on 16 vCPUs (AMD EPYC)."]}